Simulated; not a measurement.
{"property": "XPS core-level shifts at a defect", "host": "wurtzite GaN", "formula": "GaN", "space_group": "P6_3mc", "defect": "Se on a site of N", "symbol": "Se_N(+1)", "charge": 1, "series": ["Core-level shifts of the host's atoms around a guest on a site of N in wurtzite GaN"], "method": "Every value is calculated by DFT, and not measured, in the plane-wave PAW program VASP 6.6.1. The cell has 156 sites, on a lattice from r²SCAN in our DFT code, with one mean-value k-point, a cutoff of 410 eV, a finer grid for the density than usual and the PAW files Ga_d_GW, N and Se_GW. The start is the lowest state of this charge in an earlier search of many sites, shapes and spins, in r²SCAN and HSE06. Its relaxation is in the meta-GGA r²SCAN, as a closed shell. That state's bonds, charges and core levels are used to choose at most three atoms, within 5.5 Å of the defect. On that structure, r²SCAN, the screened hybrid HSE06 and the GGA PBEsol give each one's binding energy as the difference of two total energies (ΔSCF), without and with a whole core hole. Its electron leaves the cell, the valence electrons relax, and the atoms and the other core electrons are held. The hole has no spin, and there is no spin–orbit coupling. Such an energy holds a constant of the PAW file, so only its shift is given, from a reference in the same supercell. Our own code aligns each cell with the perfect one by its far atoms' core levels, and takes out the potential of a charged defect's images, as Kumagai and Oba's point charges (Phys. Rev. B 89, 195205) in the crystal's calculated static permittivity. Bader charges are from critic2, with the smooth valence density summed in the whole density's basins, so they can differ from all-electron ones. The warm-ups start from neutral atoms' density, which in a charged cell draws a harmless warning from VASP's mixer (BRMIX).", "definitions": "A positive shift is to a higher binding energy. It's that between two peaks of one sample, with one Fermi level, in the limit of few defects. A defect that moves the Fermi level also moves all the peaks together, which isn't counted. A charged defect's own potential is counted, with no screening by free carriers or by a nearby defect of the other sign. The initial-state part is from the Kohn–Sham core level in the ground state, and the screening part is the rest, which is negative where the electrons screen the hole better than at the reference. The final state is the one that an SCF with a closed shell reached, and there are no satellites, widths or intensities. Few atoms lie beside a dilute defect, so a shift doesn't show that its peak could be seen. A small v is a vacancy.", "lab_check": "This method missed its lab check, whose mark was a mean miss of 25%. On 36 shifts of a host's atom with one or two known bonds changed, r²SCAN's mean miss was 0.63 eV, or 56% of the measured shifts' mean size (59% in HSE06 and 52% in PBEsol). Of the 34 that were measured at 0.3 eV or more, it gave 33 the right sign and 1 almost no shift, but it gave the smaller shift of Si–H in silicon the wrong sign. All are lines of O, C, Si, Ge or As, so no metal's line was checked, and none was measured at a lone defect in a bulk crystal. They are of the same bond at a surface, at an interface or in a film, where its strain, screening and charge differ. Our shift was too large in 13 of the 14 where our defect was charged (mostly O–H), and too small in 15 of the 22 where it was neutral. On 6 shifts between two forms of a guest, mostly in heavily doped or implanted samples, r²SCAN's mean miss was 2.55 eV (89%), with every sign right. Most of that miss is from two shifts in SiO₂ between forms of opposite charge, which it made about 2.5 times too large.", "known_error": "In our tests in r²SCAN, a cell about twice as large moved 35 shifts at 16 charged defects by a mean 0.02 eV (1.5% of their mean size) and at most 0.08, and 12 shifts at 6 neutral ones by a mean 0.04 eV (6%) and at most 0.15, at a deep defect in silicon. A cutoff of 600 eV with harder PAW files for the light elements moved 20 shifts by a mean 0.01 eV (0.7%). Like atoms' core levels in the perfect cells differ by up to 0.04 eV, and mostly by under 0.01, so a shift of under 0.1 eV means little. Searching 47 defects again, with three times the random moves, found a state that was over 0.1 eV lower at 5 of their 154 stable charges (3%), all in oxides.", "notes": ["Se's own line isn't given, as this defect is the reference for Se's other forms in this crystal."], "lines": [{"line": "Ga 2p", "atom": "Ga3", "which": "the Ga whose bonds the defect changes most, or one of several such, which is on or near a site of its own, 2.3 Å from the nearest part of the defect", "neighbours_in_r²SCAN": "3 N at 1.91 Å and 1 Se at 2.32 Å", "Bader_charge_in_r²SCAN_e": 1.51, "against": "the line of Ga in the perfect crystal", "shift_eV": {"r²SCAN": 0.69, "HSE06": 0.71, "PBEsol": 0.67}, "agreement_between_methods": "The three methods agree on the sign. They span 0.04 eV, or 6% of their mean size.", "parts_in_r²SCAN_eV": {"initial_state": 0.86, "screening": -0.17}, "alignment_and_images_included_in_r²SCAN_eV": 0.4, "reference_sites_in_r²SCAN": [{"neighbours": "4 N at 1.95 Å", "Bader_charge_e": 1.61}]}, {"line": "N 1s", "atom": "N18", "which": "of the N at and around the defect, the one with the largest initial-state shift, which is on or near a site of its own, 3.3 Å from the nearest part of the defect", "neighbours_in_r²SCAN": "4 Ga at 1.91 to 1.96 Å", "Bader_charge_in_r²SCAN_e": -1.6, "against": "the line of N in the perfect crystal", "shift_eV": {"r²SCAN": 0.45, "HSE06": 0.46, "PBEsol": 0.44}, "agreement_between_methods": "The three methods agree on the sign. They span 0.02 eV, or 4% of their mean size.", "parts_in_r²SCAN_eV": {"initial_state": 0.47, "screening": -0.02}, "alignment_and_images_included_in_r²SCAN_eV": 0.39, "reference_sites_in_r²SCAN": [{"neighbours": "4 Ga at 1.95 Å", "Bader_charge_e": -1.61}]}], "structure_in_r²SCAN": {"shape": "One Se lies on a 4-fold site of N, with 4 Ga at 2.32 to 2.34 Å.", "largest_force_eV_per_Å": 0.02, "triplet_above_the_closed_shell_at_this_structure_and_k_point_eV": 3.15, "nearest_and_most_shifted_atoms": {"columns": "atom, x, y and z (Å from the defect's middle), Bader charge (e), and initial-state shift (eV; Ga 2p and N 1s) from its own site in the perfect crystal, or for one of the defect's own atoms from its reference", "rows": ["Se1 0.000 0.000 0.000 -0.89 –", "Ga2 1.885 1.084 0.804 +1.51 +0.85", "Ga3 -1.886 1.084 0.802 +1.51 +0.86", "Ga4 -0.005 -2.176 0.801 +1.51 +0.85", "Ga5 -0.001 0.000 -2.336 +1.54 +0.82", "N6 1.636 0.943 -2.629 -1.61 +0.40", "N7 -0.001 -1.889 -2.630 -1.61 +0.40", "N8 -1.638 0.943 -2.631 -1.61 +0.41", "Ga9 -0.005 -0.003 3.252 +1.63 +0.52", "N10 -1.631 2.818 0.038 -1.60 +0.46", "N11 1.635 2.816 0.042 -1.60 +0.45", "N12 1.624 -2.823 0.039 -1.60 +0.45", "N13 -1.631 -2.820 0.035 -1.60 +0.45", "N14 3.262 0.003 0.040 -1.60 +0.45", "N15 -3.262 0.003 0.036 -1.60 +0.46", "N16 1.625 0.937 2.695 -1.60 +0.46", "N17 -0.004 -1.883 2.692 -1.60 +0.46", "N18 -1.632 0.938 2.693 -1.60 +0.47"]}, "primitive_cell_Å": ["3.1839 0.0000 0.0000", "-1.5920 2.7574 0.0000", "0.0000 0.0000 5.1846"], "supercell_matrix": [[3, -1, 1], [-2, -3, 2], [1, -2, -2]], "nearest_image_Å": 12.6}, "run_times": ["r²SCAN relaxation in VASP, with core levels and a triplet's single point (156 atoms): 747 s on 16 vCPUs (AMD EPYC).", "r²SCAN relaxation of the perfect cell in VASP, with core levels (156 atoms): 701 s on 16 vCPUs (AMD EPYC).", "r²SCAN single point in VASP, and its Bader charges in critic2, 2 runs (156 atoms): 403 to 605 s each on 16 vCPUs (AMD EPYC).", "r²SCAN single points without a core hole and with each, in VASP, from a semilocal warm-up, 3 runs (156 atoms): 970 to 2,571 s each on 16 vCPUs (AMD EPYC).", "HSE06 single point without a core hole, in VASP, from a semilocal warm-up, 2 runs (156 atoms): 2,294 to 3,015 s each on 16 vCPUs (AMD EPYC).", "HSE06 single point with a core hole, in VASP, from a semilocal warm-up, 4 runs (156 atoms): 1,786 to 3,683 s each on 16 vCPUs (AMD EPYC, Intel Xeon).", "PBEsol single points without a core hole and with each, in VASP, from a semilocal warm-up, 3 runs (156 atoms): 486 to 960 s each on 16 vCPUs (AMD EPYC).", "PBEsol single point without a core hole, in VASP, from a semilocal warm-up (156 atoms): 181 s on 16 vCPUs (Intel Xeon)."]}